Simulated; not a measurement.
{"formula": "Cu2SiSe3", "space_group": "Cc", "property": "orbital make-up of the electronic states", "method": {"name": "r²SCAN, with Löwdin's projections of the states", "program": "our DFT code", "known_error": "In our tests on 61 crystals, our DFT code and VASP agreed within 0.05 eV on a centre and 1 point on a share nine times in ten, but another choice of orbitals often changes a share by 10 to 60% of itself, and typically moves a centre by 0.1 eV, or by 0.3 for an early metal's d and 0.7 for a metal's p."}, "notes": ["Our DFT code projects the states on free atoms' orbitals, made orthogonal by Löwdin's method, and our own script averages over energy, so counts and shares are approximate.", "A shell's centre is the mean energy of the middle 80% of its filled states, over all its element's atoms, and its marks are the means around their 10% and 90% points. Its count includes its share of the bonds, so a formally empty shell has one too.", "Energies are from the valence-band top, and states are counted down to −12 eV, or −17 for Si 3p and Se 4p. A shell may have gaps between its marks, so its centre is a mean and needn't be a level. Weight in a distant band can pull a mark far out, and the centre too.", "The shares of the highest filled and the lowest empty state are means over any states that are degenerate with them. Those within 0.3 eV can differ, since a flatter band nearby can outweigh that state.", "These states are calculated without spin–orbit coupling, which would split Se 4p.", "The remaining notes are on the crystal's structure and ground state.", "r²SCAN puts Cu's and Ag's filled d levels too high, so such a compound's gap is typically 0.6 to 1.1 eV too narrow, and can close."], "caution": "Some of these results are doubtful; see the notes after them.", "structure": {"cell": {"a": 6.676, "b": 11.729, "c": 6.681, "beta": 108.48}, "sites": [["Cu", "4a", 0, 0.0869, 0], ["Cu", "4a", 0.0093, 0.2549, 0.5022], ["Si", "4a", 0.0264, 0.4152, 0.0232], ["Se", "4a", 0.383, 0.4153, 0.1219], ["Se", "4a", 0.3877, 0.0786, 0.1438], ["Se", "4a", 0.388, 0.2417, 0.6259]], "relaxed_in": "r²SCAN", "starting_structure": "a calculated one from the Materials Project"}, "values": {"filled_shells": {"Cu 3d": {"electrons_per_atom": 9.8, "centre_eV": -2.07, "lower_mark_eV": -3.9, "upper_mark_eV": -1.0}, "Si 3p": {"electrons_per_atom": 2.3, "centre_eV": null, "lower_mark_eV": null, "upper_mark_eV": -2.3}, "Se 4p": {"electrons_per_atom": 4.6, "centre_eV": -4.23, "lower_mark_eV": -6.8, "upper_mark_eV": -1.0}}, "shares_within_0.3_eV_of_the_valence_band_top_percent": {"Se 4p": 48, "Cu 3d": 46, "Si 3p": 2, "the rest": 4}, "shares_within_0.3_eV_of_the_conduction_band_bottom_percent": {"Se 4p": 28, "Si 3p": 7, "Cu 3d": 5, "the rest": 60}, "shares_of_the_highest_filled_state_percent": {"Se 4p": 50, "Cu 3d": 43, "Si 3p": 3, "the rest": 4}, "shares_of_the_lowest_empty_state_percent": {"Se 4p": 19, "Si 3p": 5, "Cu 3d": 3, "the rest": 73}}, "ground_state": {"method": "r²SCAN", "program": "our DFT code", "energy_above_hull_meV_per_atom": 19, "magnetic_order": "none"}, "notes_on_the_results": {"notes": ["Part of Si 3p lies far down, among the s bands, which pull its lower mark down to −14.5 eV, and can pull its centre too, which comes out at −6.84 eV, so neither is given as a value.", "The rest of the states lies in shells that aren't named, such as most elements' outer s, or in no orbital, as between the atoms. At the conduction-band bottom it is so large that the named shells are a poor description. Most metals' empty p shells aren't projected on, so their neighbours' counts and shares take in part of that weight."]}, "run_times": {"this_property": ["Our DFT code, r²SCAN single point with density of states (12 atoms, 180 k-points, 900-point k-mesh for the density of states): 50 s on 16 vCPUs (AMD EPYC)."]}}